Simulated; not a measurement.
{"material": "amorphous SiO₂/largely crystalline HfO₂ with an oxide layer of 75% Be and 25% Tb", "family": "dipole layers between amorphous silica and largely crystalline hafnia", "design": {"dopant": "Be", "codopant": "Tb", "share": 25}, "added_cations_1e14_per_cm2": {"Be": 5.44, "Tb": 1.81}, "method": "Learned potentials made this structure. NEP89 quenched the two films, and PET-MAD relaxed them, and then, with every mass set to 25 u, melted the middle of the stack at 5000 K, held it at 3200 K for 4.5 ps, cooled it to 1400 K in 9 ps and then to 100 K, and relaxed it. r²SCAN in our DFT code at 500 eV (PAW, Γ point, dipole correction) then relaxed it for up to 12 steps, towards 0.12 eV/Å. Atoms tagged 0 stayed where the potentials put them, and those tagged 2 moved as one body. The undoped stacks' and crystalline oxides' values were calculated beforehand in our DFT code, with the same PAW files. A threshold shift is the vacuum step of a blank, which is the same stack with a layer of HfO₂, less this stack's. The learned potential is poor for open 4f shells, so it melted Y in place of Tb, and only the DFT relaxation tells the two apart. There Tb is trivalent, with its 4f electrons held in the core, so their levels are left out of the gap.", "check_against_measurements": "This method missed its check: for six elements, differences between mean shifts were 0.32 V off, where 0.25 was allowed and predicting no change gives 0.44. That supports a large change's direction, and not its size. The other quantities are unchecked. No measured shift was compared for Be. No measured shift was compared for Tb.", "limits": "There is no silicon channel, gate metal or fixed charge, and the layer was put at the interface by hand. The potentials have no explicit long-range electrostatics. PET-MAD's energies favour large dipoles more than r²SCAN's do, so it probably exaggerates differences between layers. The slab's free faces can set its gap. The melt's height is fixed by an assumed volume for each oxide, which the added thickness mostly repeats.", "note": "This is one small glass. Its step scatters from glass to glass by 0.6 to 1.2 V, depending on the layer, so only the mean of many is a prediction. A state's shares are as our DFT code divides it among the atoms, and another division would give other shares.", "caution": "Some of these results are doubtful; see the notes after them.", "zero_of_the_shifts": "The blank only adds HfO₂ to HfO₂, which should shift nothing, yet its vacuum step lies 0.26 ± 0.05 V from that of the stack with no layer, for an unknown cause. So the zero of these shifts is unsure by about that much, and those from the blank were mostly more negative than the measured ones. This layer's mean shift is negative from the blank and positive from the stack with no layer, so the calculation doesn't show which way it moves a threshold.", "threshold_shift_of_all_cells_V": {"mean": -0.131, "standard_error": 0.073, "cells": 128, "mean_from_the_stack_with_no_layer": 0.133}, "r2SCAN": {"vacuum_step_hafnia_less_silica_eV": -2.37, "slab_gap_eV": 3.438, "highest_filled_state_shares": {"O": 0.94, "Si": 0.01, "Hf": 0.04, "Be": 0.01, "Tb": 0.0}, "lowest_empty_state_shares": {"O": 0.41, "Si": 0.0, "Hf": 0.57, "Be": 0.0, "Tb": 0.01}, "threshold_shift_V": 0.668, "largest_force_left_eV_per_angstrom": 0.084, "dopants": {"Be": {"effective_coordination_number": 3.05, "oxygen_bond_angstrom": 1.554, "share_of_its_oxygens_on_Si": 0.33, "share_of_its_oxygens_on_Hf": 0.67}, "Tb": {"effective_coordination_number": 5.64, "oxygen_bond_angstrom": 2.321, "share_of_its_oxygens_on_Si": 0.3, "share_of_its_oxygens_on_Hf": 0.7}}, "Si_O_Si_bridges": 43, "oxygens_on_one_Si": 9, "O_O_bonds": 0}, "structure_from_the_learned_potentials": {"cell_angstrom": [10.5, 10.5, 28.0], "elements": "O O O O O Si Si Si Si O Si Si O O O O O O O O Si Si O O Si Si O O O O Si O O Si Si O O Si O O Si Si Si Si O Si O O O O O O Si Si O O O Si O O O O O Si O O O O O Si O O Hf O Hf Hf Hf Hf O O O O O O O O O O O Hf O O O O O O O O O O O O O O Hf Hf Hf O O O O O Hf Hf Hf O O O O O Hf Hf Hf Hf Hf Hf O Hf O Hf Hf O O O O O Hf Hf O O Hf O O O Be O O O Be O O O O Tb O Be Be O Be Tb Be", "tags": "01101001111001001110010101100011110000111111101110000111000000000011100122111121112121122122212112121221121221212121121212212222112211112122211211111111111111111", "positions_angstrom": [[1.5, 6.109, 8.608], [0.896, 2.864, 11.485], [9.08, 9.174, 11.881], [9.453, 1.032, 5.281], [7.015, 6.303, 13.102], [4.208, 8.184, 6.286], [9.647, 2.476, 6.076], [10.045, 4.867, 14.618], [6.276, 6.46, 11.728], [4.416, 10.102, 11.154], [7.925, 4.828, 9.553], [3.072, 6.487, 8.474], [7.533, 4.379, 7.977], [0.373, 4.695, 13.239], [8.498, 3.562, 5.662], [2.8, 2.696, 7.6], [2.62, 1.285, 12.545], [1.906, 5.519, 11.353], [5.686, 7.936, 11.541], [9.347, 2.106, 7.639], [7.524, 4.675, 6.391], [1.471, 4.178, 12.212], [7.769, 8.031, 7.72], [2.296, 1.556, 9.875], [6.704, 9.218, 7.749], [0.003, 6.784, 8.973], [8.937, 3.727, 14.803], [3.265, 4.152, 5.516], [8.193, 6.123, 6.006], [9.105, 8.671, 5.48], [1.623, 1.362, 11.323], [5.474, 3.283, 11.974], [9.243, 0.19, 9.725], [6.839, 2.483, 11.453], [9.963, 10.041, 5.792], [0.976, 9.902, 5.273], [5.645, 8.907, 6.564], [2.952, 1.328, 8.464], [6.355, 1.257, 10.496], [0.787, 4.785, 15.789], [4.527, 4.17, 12.913], [4.452, 8.821, 12.127], [10.024, 9.573, 10.675], [3.222, 6.437, 11.366], [7.499, 9.745, 14.021], [2.338, 2.895, 6.043], [7.487, 1.934, 12.826], [3.769, 6.656, 9.895], [6.873, 5.855, 10.342], [3.351, 7.867, 7.639], [0.69, 3.065, 5.911], [9.98, 10.101, 7.414], [4.397, 5.188, 6.154], [5.346, 0.122, 9.917], [5.992, 9.305, 9.212], [2.94, 3.892, 12.884], [5.934, 4.643, 5.951], [2.359, 10.478, 5.888], [3.961, 5.355, 7.722], [3.424, 9.337, 5.466], [2.252, 0.192, 7.52], [2.692, 1.472, 5.293], [4.458, 0.77, 8.728], [8.807, 7.499, 6.613], [10.143, 7.243, 7.476], [4.354, 6.725, 5.539], [0.015, 8.143, 9.91], [9.394, 5.628, 9.482], [7.776, 3.485, 10.509], [9.003, 0.622, 8.196], [7.481, 0.161, 7.766], [4.632, 9.06, 13.696], [4.047, 4.951, 22.298], [5.197, 3.2, 22.723], [8.307, 8.463, 18.682], [7.122, 1.136, 14.632], [2.958, 4.857, 18.581], [2.361, 8.439, 18.412], [10.447, 3.21, 22.727], [2.57, 2.588, 15.218], [6.72, 7.208, 18.884], [9.312, 2.788, 18.383], [2.755, 3.208, 22.674], [9.421, 0.008, 18.51], [5.518, 4.952, 20.909], [5.916, 9.079, 16.248], [1.502, 6.56, 18.847], [5.516, 8.453, 20.907], [10.444, 10.209, 22.722], [4.138, 9.797, 15.438], [8.002, 10.207, 22.673], [8.044, 8.457, 20.715], [5.518, 1.455, 20.904], [4.906, 4.344, 14.456], [2.752, 10.205, 22.67], [1.728, 10.406, 19.097], [5.132, 1.11, 14.977], [2.796, 1.46, 20.715], [3.348, 8.318, 16.645], [2.794, 8.459, 20.71], [9.257, 6.609, 18.767], [5.194, 10.204, 22.72], [5.192, 6.702, 22.722], [5.652, 1.348, 17.779], [4.693, 2.642, 16.385], [1.382, 10.21, 21.197], [9.918, 10.068, 16.242], [8.045, 4.956, 20.718], [10.443, 6.706, 22.723], [9.979, 9.988, 14.361], [8.0, 6.71, 22.673], [4.612, 5.671, 12.069], [6.636, 3.204, 21.197], [3.983, 0.932, 18.868], [1.386, 3.21, 21.199], [4.232, 9.473, 18.717], [1.447, 3.227, 19.077], [8.047, 1.459, 20.716], [6.974, 10.086, 19.119], [8.004, 3.207, 22.674], [8.444, 4.594, 18.685], [4.045, 8.453, 22.296], [9.295, 8.456, 22.301], [0.375, 1.523, 18.587], [6.632, 6.703, 21.198], [9.298, 4.956, 22.302], [2.751, 6.708, 22.666], [4.05, 1.453, 22.298], [4.048, 3.165, 18.385], [7.618, 1.362, 18.311], [6.633, 10.205, 21.197], [0.266, 8.459, 20.911], [0.669, 1.185, 16.685], [3.338, 0.986, 17.009], [8.667, 8.363, 16.665], [0.742, 8.685, 17.169], [9.299, 1.459, 22.302], [5.237, 7.756, 17.606], [0.268, 1.462, 20.911], [2.796, 4.954, 20.713], [1.381, 6.708, 21.194], [5.554, 6.484, 16.027], [6.653, 2.953, 15.937], [0.266, 4.958, 20.909], [2.151, 4.034, 15.65], [8.074, 5.058, 16.873], [0.766, 10.492, 11.213], [3.391, 4.715, 16.436], [8.926, 9.677, 13.289], [6.949, 3.274, 19.11], [9.468, 6.373, 14.861], [8.22, 0.831, 16.362], [2.388, 0.155, 14.89], [10.354, 6.71, 16.875], [3.99, 6.532, 18.61], [4.621, 5.386, 15.594], [7.83, 3.958, 15.817], [3.094, 7.872, 12.058], [2.554, 1.403, 14.006], [7.27, 7.62, 14.88], [2.094, 1.213, 16.033]]}, "structure_after_r2SCAN": {"cell_angstrom": [10.5, 10.5, 28.0], "elements": "O O O O O Si Si Si Si O Si Si O O O O O O O O Si Si O O Si Si O O O O Si O O Si Si O O Si O O Si Si Si Si O Si O O O O O O Si Si O O O Si O O O O O Si O O O O O Si O O Hf O Hf Hf Hf Hf O O O O O O O O O O O Hf O O O O O O O O O O O O O O Hf Hf Hf O O O O O Hf Hf Hf O O O O O Hf Hf Hf Hf Hf Hf O Hf O Hf Hf O O O O O Hf Hf O O Hf O O O Be O O O Be O O O O Tb O Be Be O Be Tb Be", "tags": "01101001111001001110010101100011110000111111101110000111000000000011100122111121112121122122212112121221121221212121121212212222112211112122211211111111111111111", "positions_angstrom": [[1.5, 6.109, 8.608], [0.976, 2.776, 11.524], [9.15, 9.111, 11.863], [9.453, 1.032, 5.281], [7.15, 6.21, 13.048], [4.208, 8.184, 6.286], [9.647, 2.476, 6.076], [10.269, 4.638, 14.584], [6.379, 6.378, 11.693], [4.486, 10.028, 11.174], [7.991, 4.764, 9.529], [3.072, 6.487, 8.474], [7.533, 4.379, 7.977], [0.521, 4.658, 13.169], [8.498, 3.562, 5.662], [2.8, 2.696, 7.6], [2.702, 1.177, 12.539], [2.07, 5.399, 11.306], [5.795, 7.845, 11.47], [9.347, 2.106, 7.639], [7.524, 4.675, 6.391], [1.624, 4.086, 12.182], [7.769, 8.031, 7.72], [2.323, 1.528, 9.887], [6.704, 9.218, 7.749], [0.012, 6.765, 8.96], [9.198, 3.453, 14.746], [3.265, 4.152, 5.516], [8.193, 6.123, 6.006], [9.105, 8.671, 5.48], [1.682, 1.279, 11.335], [5.583, 3.186, 11.912], [9.272, 0.18, 9.724], [6.946, 2.391, 11.396], [9.963, 10.041, 5.792], [0.976, 9.902, 5.273], [5.645, 8.907, 6.564], [2.952, 1.328, 8.464], [6.419, 1.182, 10.45], [1.063, 4.522, 15.692], [4.667, 4.079, 12.864], [4.593, 8.725, 12.115], [10.059, 9.54, 10.641], [3.343, 6.37, 11.354], [7.777, 9.646, 14.063], [2.338, 2.895, 6.043], [7.616, 1.829, 12.756], [3.81, 6.667, 9.876], [6.936, 5.765, 10.311], [3.351, 7.867, 7.639], [0.69, 3.065, 5.911], [9.98, 10.101, 7.414], [4.397, 5.188, 6.154], [5.352, 0.09, 9.9], [5.979, 9.273, 9.196], [3.074, 3.799, 12.9], [5.934, 4.643, 5.951], [2.359, 10.478, 5.888], [3.961, 5.355, 7.722], [3.424, 9.337, 5.466], [2.252, 0.192, 7.52], [2.692, 1.472, 5.293], [4.458, 0.77, 8.728], [8.807, 7.499, 6.613], [10.143, 7.243, 7.476], [4.354, 6.725, 5.539], [0.042, 8.122, 9.883], [9.442, 5.579, 9.463], [7.876, 3.399, 10.46], [9.003, 0.622, 8.196], [7.481, 0.161, 7.766], [4.905, 8.906, 13.674], [4.475, 4.651, 22.295], [5.625, 2.9, 22.719], [8.723, 8.184, 18.683], [7.438, 1.036, 14.59], [3.35, 4.602, 18.571], [2.717, 8.17, 18.394], [10.875, 2.91, 22.723], [2.906, 2.342, 15.234], [7.125, 6.933, 18.875], [9.714, 2.499, 18.389], [3.183, 2.908, 22.67], [9.793, -0.265, 18.485], [5.945, 4.651, 20.906], [6.246, 8.824, 16.239], [1.896, 6.28, 18.846], [5.944, 8.153, 20.903], [10.871, 9.909, 22.718], [4.482, 9.575, 15.45], [8.43, 9.907, 22.669], [8.472, 8.157, 20.712], [5.946, 1.154, 20.9], [5.118, 4.233, 14.382], [3.18, 9.905, 22.666], [2.091, 10.107, 19.103], [5.472, 0.888, 14.991], [3.224, 1.16, 20.711], [3.707, 8.067, 16.654], [3.222, 8.158, 20.706], [9.658, 6.324, 18.759], [5.622, 9.904, 22.716], [5.62, 6.402, 22.718], [6.038, 1.081, 17.749], [4.995, 2.406, 16.376], [1.81, 9.91, 21.193], [10.245, 9.817, 16.207], [8.473, 4.656, 20.714], [10.871, 6.406, 22.719], [10.291, 9.652, 14.332], [8.428, 6.41, 22.669], [4.734, 5.58, 12.022], [7.064, 2.904, 21.194], [4.402, 0.66, 18.852], [1.814, 2.91, 21.195], [4.612, 9.206, 18.718], [1.854, 2.925, 19.074], [8.475, 1.159, 20.712], [7.361, 9.793, 19.108], [8.432, 2.907, 22.67], [8.846, 4.294, 18.682], [4.473, 8.153, 22.292], [9.723, 8.156, 22.297], [0.77, 1.23, 18.58], [7.06, 6.403, 21.194], [9.726, 4.656, 22.298], [3.179, 6.408, 22.662], [4.478, 1.153, 22.294], [4.439, 2.913, 18.362], [8.005, 1.074, 18.294], [7.061, 9.905, 21.193], [0.694, 8.158, 20.907], [1.029, 0.906, 16.674], [3.688, 0.719, 17.014], [9.017, 8.123, 16.666], [1.09, 8.424, 17.158], [9.727, 1.159, 22.298], [5.623, 7.504, 17.625], [0.696, 1.162, 20.907], [3.224, 4.653, 20.709], [1.808, 6.407, 21.19], [5.897, 6.227, 16.045], [6.909, 2.8, 15.888], [0.694, 4.658, 20.905], [2.451, 3.795, 15.608], [8.474, 4.757, 16.886], [0.813, 10.428, 11.202], [3.675, 4.494, 16.428], [9.164, 9.515, 13.296], [7.35, 2.98, 19.106], [9.654, 6.119, 14.882], [8.581, 0.648, 16.334], [2.727, -0.078, 14.869], [10.698, 6.442, 16.838], [4.388, 6.258, 18.611], [4.905, 5.188, 15.583], [8.129, 3.733, 15.799], [3.233, 7.774, 12.113], [2.798, 1.183, 13.996], [7.568, 7.438, 14.85], [2.453, 0.95, 16.034]]}, "notes_on_the_results": {"known_limit": "Where our DFT code holds a lanthanide's 4f shell in the core, it uses pslibrary's PAW files with an added f projector. That projector was set by agreement with VASP, so a repeat in VASP isn't wholly independent. "}, "run_times": ["melt and quench of 2 cells with the learned potential PET-MAD, 64 runs (161 atoms): 2,638 to 6,477 s each on 4 vCPUs (AMD EPYC, Intel Xeon).", "r²SCAN relaxation in our DFT code, 128 runs (161 atoms): 132 to 972 s each on 16 vCPUs (AMD EPYC, Intel Xeon).", "HSE06 single point in our DFT code, 4 runs (161 atoms): 801 to 875 s each on 16 vCPUs (AMD EPYC, Intel Xeon)."]}